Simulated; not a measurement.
{"formula": "Nd4FeOS6", "space_group": "P6_3mc", "property": "phonon spectrum", "method": {"name": "harmonic phonons by finite displacements in r²SCAN", "program": "Our DFT code for the forces and phonopy 4.13 for the interpolation, with our own scripts for the force constants and sums", "known_error": "In our tests of r²SCAN, 11 of 136 crystals with a measured structure had an imaginary mode, and in 7 crystals whose lowest mode was at 20i to 73i cm⁻¹, VASP's lay within 9 cm⁻¹ of it."}, "notes": ["The force constants are from frozen waves at 6 distinct wavevectors, on a superlattice that is at least 13 Å across.", "Its magnetic state has less symmetry than its space group, as has any distortion that comes with it, which can split modes, and where it makes two kinds of one named point, the softer is listed.", "The LO–TO splitting is from Born charges and ε∞ found by perturbation theory in our DFT code with PBEsol+U, on the crystal as relaxed in PBEsol+U, with a U of 3.5 eV on Fe, so the longitudinal modes and the highest frequency are less sure than the rest.", "The optical frequencies at Γ are without the shift of the longitudinal modes.", "The zone's boundary is listed only where a wave doubles the cell.", "The dispersion's lines are in the reciprocal axes of the conventional cell, and run from Γ up to the wave that doubles the primitive cell. A point with * is interpolated, which is least sure for the lowest branches, and can make a real mode imaginary. At ζ = 0 the longitudinal modes have their shift for that direction. The moments make some equivalent directions unlike. Each line is only one of those, and its indices don't say which.", "A negative frequency is an imaginary one.", "Our tests of these vibrations against measurement had no crystal with a partly filled 4f shell in the core.", "The remaining notes are on the crystal's structure and ground state.", "Nd is calculated as trivalent, with its 4f electrons held in the core, so their moment and levels are left out. Its PAW file is pslibrary's, regenerated with an added f projector that was set by agreement with VASP.", "r²SCAN can choose the wrong magnetic order, or give one to a crystal that really has none."], "caution": "Some of these results are doubtful; see the notes after them.", "structure": {"cell": {"a": 9.341, "c": 6.719}, "sites": [["Nd", "2b", "1/3", "2/3", 0], ["Nd", "6c", 0.1976, 0.8024, 0.4689], ["Fe", "2a", 0, 0, 0.292], ["O", "2b", "1/3", "2/3", 0.3448], ["S", "6c", 0.1215, 0.8785, 0.0727], ["S", "6c", 0.4691, 0.5309, 0.7478]], "relaxed_in": "r²SCAN", "starting_structure": "a calculated one from the Materials Project"}, "values": {"has_imaginary_modes": true, "most_imaginary_frequency_cm-1": -21, "most_imaginary_at": "L", "highest_frequency_cm-1": 443, "optical_frequencies_at_gamma_cm-1": [4, 25, 58, 62, 64, 67, 74, 74, 76, 78, 80, 84, 90, 93, 97, 99, 107, 112, 123, 131, 139, 142, 143, 147, 157, 160, 163, 170, 176, 179, 183, 186, 191, 191, 194, 196, 198, 201, 201, 202, 209, 212, 214, 232, 233, 236, 242, 242, 244, 247, 252, 256, 262, 263, 263, 273, 279, 282, 284, 287, 295, 296, 301, 405, 408, 412, 418, 420, 420], "highest_longitudinal_frequency_at_gamma_cm-1": 443, "frequencies_at_zone_boundary_cm-1": {"L": [-21, 12, 32, 34, 49, 57, 69, 71, 75, 76, 84, 87, 88, 93, 97, 98, 100, 100, 104, 108, 113, 114, 120, 124, 125, 128, 140, 143, 170, 171, 179, 180, 183, 187, 188, 189, 189, 193, 198, 202, 202, 205, 214, 217, 218, 221, 222, 229, 229, 233, 247, 248, 249, 249, 253, 254, 269, 269, 270, 271, 280, 281, 287, 291, 311, 312, 407, 411, 413, 419, 435, 438], "M": [-18, 21, 33, 36, 51, 55, 57, 62, 66, 69, 72, 79, 85, 87, 90, 96, 99, 100, 101, 104, 107, 113, 122, 130, 135, 150, 155, 157, 162, 167, 169, 173, 176, 179, 186, 188, 190, 197, 198, 200, 201, 203, 205, 217, 220, 225, 227, 231, 239, 241, 243, 247, 248, 250, 250, 263, 268, 270, 278, 280, 286, 287, 289, 292, 305, 310, 406, 411, 415, 420, 423, 434], "A": [-8, 25, 28, 33, 43, 55, 58, 61, 68, 69, 75, 83, 88, 91, 94, 96, 97, 101, 106, 106, 112, 117, 121, 123, 127, 134, 137, 139, 171, 175, 179, 180, 181, 182, 190, 192, 194, 196, 197, 198, 211, 212, 214, 217, 218, 220, 229, 231, 235, 235, 242, 243, 253, 253, 253, 253, 268, 268, 268, 270, 287, 290, 291, 292, 302, 302, 405, 410, 412, 418, 437, 437]}, "dispersion_cm-1": {"(ζ, 0, 0)": {"ζ = 0": [0, 0, 0, 4, 25, 60, 62, 65, 68, 74, 74, 76, 78, 80, 84, 91, 93, 97, 99, 107, 112, 123, 131, 140, 142, 143, 147, 159, 160, 164, 175, 177, 183, 185, 186, 191, 192, 195, 197, 199, 201, 202, 203, 209, 214, 232, 233, 236, 242, 242, 244, 247, 249, 252, 256, 262, 263, 273, 279, 280, 282, 284, 287, 295, 301, 310, 406, 408, 417, 418, 420, 435], "ζ = 1/24*": [-4, 3, 6, 10, 26, 60, 62, 64, 68, 74, 74, 76, 79, 80, 84, 91, 93, 97, 99, 107, 112, 123, 131, 140, 142, 143, 147, 159, 160, 164, 176, 177, 183, 185, 186, 191, 192, 195, 197, 199, 201, 202, 203, 209, 214, 232, 233, 236, 242, 242, 244, 247, 249, 252, 256, 261, 264, 273, 279, 280, 281, 284, 287, 295, 301, 310, 406, 408, 417, 418, 420, 435], "ζ = 1/4*": [12, 17, 25, 29, 45, 54, 59, 64, 66, 70, 72, 77, 79, 86, 89, 92, 95, 98, 100, 107, 111, 120, 126, 136, 140, 148, 149, 158, 160, 164, 174, 177, 180, 184, 187, 188, 190, 191, 196, 199, 202, 204, 205, 211, 216, 224, 232, 237, 240, 242, 245, 247, 250, 252, 253, 258, 271, 272, 273, 279, 283, 287, 293, 294, 300, 311, 405, 409, 416, 418, 420, 437], "ζ = 1/2": [8, 23, 30, 35, 52, 55, 57, 62, 65, 73, 77, 80, 81, 86, 90, 96, 98, 100, 101, 104, 109, 117, 121, 126, 137, 148, 155, 159, 162, 164, 170, 175, 176, 179, 185, 187, 191, 193, 196, 198, 202, 206, 208, 215, 218, 219, 230, 232, 240, 243, 245, 247, 249, 249, 252, 263, 266, 270, 278, 281, 287, 288, 290, 292, 302, 311, 404, 410, 416, 418, 421, 438]}, "(ζ, ζ, 0)": {"ζ = 0": [0, 0, 0, 4, 26, 59, 62, 64, 70, 74, 74, 76, 78, 80, 84, 90, 93, 97, 99, 107, 112, 123, 131, 139, 142, 143, 147, 157, 160, 166, 173, 176, 183, 186, 186, 191, 192, 194, 197, 199, 201, 202, 205, 210, 213, 232, 233, 236, 242, 242, 244, 246, 249, 252, 256, 262, 263, 273, 277, 279, 282, 284, 287, 296, 301, 310, 407, 410, 416, 419, 420, 432], "ζ = 1/24*": [-6, 6, 9, 16, 26, 57, 62, 65, 69, 73, 73, 78, 79, 80, 85, 90, 93, 97, 100, 107, 112, 123, 130, 139, 142, 143, 147, 157, 160, 166, 173, 176, 182, 186, 186, 191, 192, 194, 196, 199, 201, 202, 205, 210, 214, 231, 233, 236, 241, 242, 244, 246, 250, 253, 256, 259, 265, 273, 278, 280, 281, 284, 289, 296, 301, 310, 407, 410, 416, 419, 420, 433], "ζ = 1/3*": [16, 25, 29, 43, 46, 51, 58, 60, 66, 72, 76, 80, 84, 89, 92, 97, 99, 100, 102, 104, 105, 115, 123, 125, 138, 151, 155, 158, 161, 167, 168, 169, 175, 182, 185, 188, 189, 192, 196, 198, 201, 209, 212, 216, 219, 224, 225, 231, 235, 243, 244, 246, 247, 254, 256, 257, 264, 270, 281, 282, 285, 288, 289, 290, 307, 309, 403, 412, 415, 420, 422, 435], "ζ = 1/2": [8, 23, 30, 35, 52, 55, 57, 62, 65, 73, 77, 80, 81, 86, 90, 96, 98, 100, 101, 104, 109, 117, 121, 126, 137, 148, 155, 159, 162, 164, 170, 175, 176, 179, 185, 187, 191, 193, 196, 198, 202, 206, 208, 215, 218, 219, 230, 232, 240, 243, 245, 247, 249, 249, 252, 263, 266, 270, 278, 281, 287, 288, 290, 292, 302, 311, 404, 410, 416, 418, 421, 438]}, "(0, 0, ζ)": {"ζ = 0": [0, 0, 0, 4, 26, 58, 62, 64, 67, 74, 74, 76, 78, 81, 84, 90, 93, 97, 99, 107, 112, 123, 131, 139, 142, 143, 147, 157, 160, 167, 170, 176, 183, 186, 191, 191, 192, 194, 197, 199, 201, 202, 207, 212, 214, 232, 233, 236, 242, 242, 244, 247, 251, 254, 262, 262, 263, 271, 273, 282, 284, 286, 287, 295, 296, 301, 405, 410, 412, 419, 419, 443], "ζ = 1/4*": [11, 16, 23, 28, 51, 57, 58, 62, 65, 72, 73, 76, 80, 84, 87, 91, 92, 98, 103, 106, 110, 124, 130, 135, 136, 136, 140, 150, 163, 172, 176, 180, 184, 184, 187, 189, 191, 195, 198, 200, 206, 209, 210, 213, 215, 228, 229, 236, 240, 240, 244, 246, 246, 248, 261, 261, 264, 271, 272, 274, 284, 288, 291, 294, 294, 306, 405, 410, 412, 419, 426, 443], "ζ = 1/2": [-8, 25, 28, 33, 43, 55, 58, 61, 68, 69, 75, 83, 88, 91, 94, 96, 97, 101, 106, 106, 112, 117, 121, 123, 127, 134, 137, 139, 171, 175, 179, 180, 181, 182, 190, 192, 194, 196, 197, 198, 211, 212, 214, 217, 218, 220, 229, 231, 235, 235, 242, 243, 253, 253, 253, 253, 268, 268, 268, 270, 287, 290, 291, 292, 302, 302, 405, 410, 412, 418, 437, 437]}}, "density_of_states": {"bin_width_cm-1": 25, "percent_of_modes": [2, 4, 7, 10, 8, 6, 5, 13, 9, 10, 8, 7, 3, 0, 0, 0, 6, 2], "percent_imaginary": 0.4}, "mean_frequency_cm-1": null, "zero_point_energy_meV_per_atom": null, "vibrational_entropy_J_per_K_mol_atoms": null, "isochoric_heat_capacity_J_per_K_mol_atoms": null}, "ground_state": {"method": "r²SCAN", "program": "our DFT code", "energy_above_hull_meV_per_atom": 37, "magnetic_order_without_4f_moments": "ferromagnetic", "kind_of_order_is_decided_in_this_method": false}, "notes_on_the_results": {"notes": ["There are imaginary modes at 3 of the 6 wavevectors that were calculated. The lowest calculated mode is 21i cm⁻¹ at L. It has 66% of its kinetic energy on Nd, 21% on S and 13% on Fe, and moves the atoms mostly perpendicular to c. So the crystal would probably distort at 0 K, unless zero-point motion prevents it. Heat can make such a structure stable, which harmonic phonons can't show.", "The sums over the modes don't count as values, since they need every mode to be real. With every imaginary mode, which is 0.4% of all, taken as a real one of the same size, the sums over the zone give a mean frequency of 191 cm⁻¹, a zero-point energy of 35.4 meV per atom, and at 298 K an entropy of 33.1 and a heat capacity of 22.9 J/(K·mol of atoms). The lowest gap in the spectrum runs from 313 to 403 cm⁻¹.", "The forces are those of its calculated ferromagnetic order at 0 K.", "The remaining notes are on the crystal's structure and ground state.", "The magnetic order is undecided, since an order that lay near or below parallel spins in rougher runs has no final run on this structure.", "A distortion to a lower symmetry strains the crystal by up to 0.8% and shifts atoms by up to 0.09 Å, which is averaged out in the structure that is given.", "Without a U, the gap in r²SCAN of a compound with moments on an open d shell can be several times too narrow."]}, "run_times": {"this_property": ["Our DFT code, r²SCAN single point, 355 runs (spin-polarised): from 1.8 min (24 atoms, 128 k-points) to 8.5 min (48 atoms, 64 k-points) on 16 vCPUs (AMD EPYC), summing to 29 h.", "Our DFT code, PBEsol+U single point, 3 runs (spin-polarised): from 44 s (24 atoms, 80 k-points) to 2.2 min (48 atoms, 16 k-points) on 16 vCPUs (AMD EPYC), summing to 4.4 min.", "Our DFT code, PBEsol+U search for the lowest filling of the orbitals (48 atoms, 4 k-points, spin-polarised, light settings): 2.6 min on 16 vCPUs (AMD EPYC).", "Our DFT code, PBEsol+U relaxation, 2 runs (48 atoms, spin-polarised): 9.0 min (45 k-points, 2 steps) and 36 min (16 k-points, 24 steps) on 16 vCPUs.", "Our DFT code, PBEsol+U single point with band energies, 2 runs (24 atoms, 80 k-points, spin-polarised): 72 s (bands at 38 k-points) and 93 s (bands at 64 k-points) on 16 vCPUs (AMD EPYC).", "Our DFT code, PBEsol+U DFPT permittivity and Born charges with their ground state (24 atoms, 32 k-points, 240-point k-mesh for the field's response in a reduced basis, spin-polarised): 12 min on 32 vCPUs (Intel Xeon).", "phonopy, phonon spectrum and thermal properties from given force constants (24 atoms): 8 s on 4 vCPUs (AMD EPYC).", "phonopy, phonon density of states from given force constants (24 atoms): 4 s on 4 vCPUs (AMD EPYC).", "phonopy, phonon dispersion from given force constants (24 atoms): 2 s on 4 vCPUs (AMD EPYC).", "Together these used 477 vCPU-hours."]}}